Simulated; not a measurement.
{"series": "A metal's adatom takes a ligand from the terrace and desorbs (the metal and its face: Re on Re(0001); the atoms of that element that it already has: 0; its other ligands, which are O atoms: 3; the atoms of that element on the cell's terrace: 1)", "what_changes": "the element that it takes", "about": "These values are gathered from the members' own records, and the series may have further members that aren't given here. A pair of members is compared in the methods that have both. The methods disagree on it if two put it in opposite orders, each by more than any stated margin, and it's otherwise too close to tell if one is within that margin. Signs are counted likewise. A percentage is null where the mean size is within the margin. Agreement between methods doesn't show that they're right.", "quantities": [{"quantity": "the reaction energy of the ligand's uptake, to the lowest adsorbed product found, in eV", "methods_and_checks": ["Plane-wave PAW DFT on slabs in the DFT code, with no zero-point terms. A learned potential proposed the structures, r²SCAN+rVV10 converged them, and any other method is a single point on those. This sort of step hasn't been checked against measurements. In a related check of 14 measured bonds of H, O, Cl and I atoms to metals, r²SCAN+rVV10 overbound by a mean 12% (28% in the four with a halogen), where RPBE erred by 5%. RPBE has no dispersion term, so can put a state that dispersion binds, as it does a large adsorbed molecule, far too high. The methods' agreement is therefore also counted without it."], "members": [{"member": "F", "note": "Its own record lists a doubt. It counts from a form of the surface 0.28 eV below the prepared one.", "r²SCAN+rVV10": 0.53, "rev-vdW-DF2": 0.35, "RPBE": 0.17}, {"member": "Cl", "note": "Its own record lists a doubt. It counts from a form of the surface 0.12 eV below the prepared one. One of its adsorbed product's ligands still sits in a hollow of the terrace.", "r²SCAN+rVV10": 1.2, "rev-vdW-DF2": 1.11, "RPBE": 1.29}], "agreement": {"margin": 0.03, "all methods but RPBE": {"on_each_member's_sign": {"agree": 2, "disagree": 0}, "on_each_pair's_order": {"agree": 1, "disagree": 0}}, "all methods": {"on_each_member's_sign": {"agree": 2, "disagree": 0}, "on_each_pair's_order": {"agree": 1, "disagree": 0}}, "rev-vdW-DF2 against r²SCAN+rVV10": {"on_each_member's_sign": {"agree": 2, "disagree": 0}, "on_each_pair's_order": {"agree": 1, "disagree": 0}, "mean_difference": -0.135, "mean_absolute_difference_as_percent_of_the_mean_size": 15.6, "mean_absolute_difference_in_changes_between_members_as_percent_of_their_mean_size": 13.4}, "RPBE against r²SCAN+rVV10": {"on_each_member's_sign": {"agree": 2, "disagree": 0}, "on_each_pair's_order": {"agree": 1, "disagree": 0}, "mean_difference": -0.135, "mean_absolute_difference_as_percent_of_the_mean_size": 26.0, "mean_absolute_difference_in_changes_between_members_as_percent_of_their_mean_size": 67.2}}}, {"quantity": "the desorption energy of the lowest adsorbed product found, in eV", "methods_and_checks": ["Plane-wave PAW DFT on slabs in the DFT code, with no zero-point terms. A learned potential proposed the structures, r²SCAN+rVV10 converged them, and any other method is a single point on those. This sort of step hasn't been checked against measurements. In a related check of 14 measured bonds of H, O, Cl and I atoms to metals, r²SCAN+rVV10 overbound by a mean 12% (28% in the four with a halogen), where RPBE erred by 5%. RPBE has no dispersion term, so can put a state that dispersion binds, as it does a large adsorbed molecule, far too high. The methods' agreement is therefore also counted without it."], "members": [{"member": "F", "note": "Its own record lists a doubt.", "r²SCAN+rVV10": 3.22, "rev-vdW-DF2": 2.7, "RPBE": 1.4}, {"member": "Cl", "note": "Its own record lists a doubt. One of its adsorbed product's ligands still sits in a hollow of the terrace.", "r²SCAN+rVV10": 3.5, "rev-vdW-DF2": 2.89, "RPBE": 1.11}], "agreement": {"margin": 0.03, "all methods but RPBE": {"on_each_member's_sign": {"agree": 2, "disagree": 0}, "on_each_pair's_order": {"agree": 1, "disagree": 0}}, "all methods": {"on_each_member's_sign": {"agree": 2, "disagree": 0}, "on_each_pair's_order": {"agree": 0, "disagree": 1}}, "rev-vdW-DF2 against r²SCAN+rVV10": {"on_each_member's_sign": {"agree": 2, "disagree": 0}, "on_each_pair's_order": {"agree": 1, "disagree": 0}, "mean_difference": -0.565, "mean_absolute_difference_as_percent_of_the_mean_size": 16.8, "mean_absolute_difference_in_changes_between_members_as_percent_of_their_mean_size": 32.1}, "RPBE against r²SCAN+rVV10": {"on_each_member's_sign": {"agree": 2, "disagree": 0}, "on_each_pair's_order": {"agree": 0, "disagree": 1}, "mean_difference": -2.1, "mean_absolute_difference_as_percent_of_the_mean_size": 62.6, "mean_absolute_difference_in_changes_between_members_as_percent_of_their_mean_size": 203.6}}}, {"quantity": "the reaction energy, to the product in the gas, in eV", "methods_and_checks": ["Plane-wave PAW DFT on slabs in the DFT code, with no zero-point terms. A learned potential proposed the structures, r²SCAN+rVV10 converged them, and any other method is a single point on those. This sort of step hasn't been checked against measurements. In a related check of 14 measured bonds of H, O, Cl and I atoms to metals, r²SCAN+rVV10 overbound by a mean 12% (28% in the four with a halogen), where RPBE erred by 5%. RPBE has no dispersion term, so can put a state that dispersion binds, as it does a large adsorbed molecule, far too high. The methods' agreement is therefore also counted without it."], "members": [{"member": "F", "note": "Its own record lists a doubt. It counts from a form of the surface 0.28 eV below the prepared one.", "r²SCAN+rVV10": 3.76, "rev-vdW-DF2": 3.05, "RPBE": 1.57}, {"member": "Cl", "note": "Its own record lists a doubt. It counts from a form of the surface 0.12 eV below the prepared one. One of its adsorbed product's ligands still sits in a hollow of the terrace.", "r²SCAN+rVV10": 4.7, "rev-vdW-DF2": 4.0, "RPBE": 2.4}], "agreement": {"margin": 0.03, "all methods but RPBE": {"on_each_member's_sign": {"agree": 2, "disagree": 0}, "on_each_pair's_order": {"agree": 1, "disagree": 0}}, "all methods": {"on_each_member's_sign": {"agree": 2, "disagree": 0}, "on_each_pair's_order": {"agree": 1, "disagree": 0}}, "rev-vdW-DF2 against r²SCAN+rVV10": {"on_each_member's_sign": {"agree": 2, "disagree": 0}, "on_each_pair's_order": {"agree": 1, "disagree": 0}, "mean_difference": -0.705, "mean_absolute_difference_as_percent_of_the_mean_size": 16.7, "mean_absolute_difference_in_changes_between_members_as_percent_of_their_mean_size": 1.1}, "RPBE against r²SCAN+rVV10": {"on_each_member's_sign": {"agree": 2, "disagree": 0}, "on_each_pair's_order": {"agree": 1, "disagree": 0}, "mean_difference": -2.25, "mean_absolute_difference_as_percent_of_the_mean_size": 53.1, "mean_absolute_difference_in_changes_between_members_as_percent_of_their_mean_size": 11.7}}}]}